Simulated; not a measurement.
{"formula": "KGd2AgSe4", "space_group": "Cmcm", "property": "magnetic ordering temperature, exchange couplings and magnons", "method": {"name": "r²SCAN+rVV10 fit to collinear orders' energies, with a classical Monte Carlo", "program": "The DFT code and UppASD 6.0.2", "known_error": "Our tests had too few crystals with such spins to give its error."}, "notes": ["The couplings are from the energies of collinear orders, with the relaxed crystal held. 17 runs were made, in cells of up to 32 atoms. The k-meshes have 12 to 24 points.", "The magnons are from linear spin-wave theory without anisotropy.", "The Curie–Weiss temperature is much rougher than an ordering temperature, and can have the wrong sign where couplings compete.", "A coupling's neighbours are the number of such pairs that an atom of its first site has, on average.", "With the same couplings, quantum spins S would have mean-field and Curie–Weiss temperatures (S + 1)/S times as large as these classical ones.", "The model leaves out the spins' dipolar energy, which matters where they order at a few kelvin.", "The remaining notes are on the crystal's structure and ground state.", "The gap in r²SCAN+rVV10 is typically 20 to 30% too narrow, by our tests.", "r²SCAN+rVV10 can choose the wrong magnetic order, or give one to a crystal that really has none."], "caution": "Some of these results are doubtful; see the notes after them.", "values": {"neel_temperature_K": 6.6, "mean_field_temperature_K": 12, "curie_weiss_temperature_K": -17, "model_keeps_the_order": true, "magnon_bandwidth_meV": 1.1, "fastest_magnon_speed_km_per_s": 0.53, "slowest_magnon_speed_km_per_s": 0.07, "mean_spins_with_what_they_induce_μB": {"Gd": 7.0}, "chief_couplings": [{"pair": "Gd–Gd", "distance_Å": 4.17, "neighbours": 1, "spins": "opposed", "J_meV": -0.11}, {"pair": "Gd–Gd", "distance_Å": 4.2, "neighbours": 2, "spins": "parallel", "J_meV": -0.19}, {"pair": "Gd–Gd", "distance_Å": 4.37, "neighbours": 2, "spins": "opposed", "J_meV": -0.9}, {"pair": "Gd–Gd", "distance_Å": 5.37, "neighbours": 1, "spins": "opposed", "J_meV": -0.09}, {"pair": "Gd–Gd", "distance_Å": 5.92, "neighbours": 2, "spins": "opposed", "J_meV": -0.79}, {"pair": "Gd–Gd", "distance_Å": 6.82, "neighbours": 2, "spins": "opposed", "J_meV": -0.06}, {"pair": "Gd–Gd", "distance_Å": 8.31, "neighbours": 4, "spins": "parallel", "J_meV": -0.05}]}, "structure": {"cell": {"a": 4.197, "b": 13.932, "c": 14.684}, "sites": [["K", "4c", 0, 0.1206, 0.25], ["Ag", "4c", 0, 0.8408, 0.25], ["Gd", "8f", 0, 0.368, 0.0671], ["Se", "4a", 0, 0, 0], ["Se", "4c", 0, 0.4499, 0.25], ["Se", "8f", 0, 0.2683, 0.6058]], "relaxed_in": "r²SCAN+rVV10", "starting_structure": "a calculated one, made by putting other elements into a structure from the Materials Project or the Crystallography Open Database and relaxing it with the learned potential PET-OMat"}, "ground_state": {"method": "r²SCAN+rVV10", "program": "dft", "energy_above_hull_meV_per_atom": 11, "magnetic_order": "antiferromagnetic"}, "notes_on_the_results": {"notes": ["They are fitted to E = −Σ J e·e over pairs of unit vectors, so a positive J favours parallel spins. There are 9 couplings, out to 8.3 Å, which take in those of longer bonds. Of the couplings, 2 are too small to tell from none, and taken as none. The fit has no separate term for one bond within that reach, at 7.37 Å, so its coupling is either missing or taken in by others. The model lacks a coupling between spins two steps apart along a row of neighbours, at 8.4 Å, which no order in a merely doubled cell can show. The fit misses the energies by 0.01 meV per spin, where those energies span 3.7 meV per spin.", "All of one atom's couplings add up to: Gd +3.14 meV. In such a sum each counts as positive where it favours this order. In the model, parallel spins lie 3.7 meV per spin above this order, with the structure held.", "In the model this order is stable against every small turn, so no spiral, canting or other order lies lower. But the coupling that the model lacks, two steps along a row, can turn such an order into a spiral, and usually lowers the ordering temperature. So a spiral isn't ruled out for the crystal.", "In one direction its order has next to no stiffness, since its layers or chains are hardly coupled or since couplings cancel, and a lone layer or chain of such spins never quite orders. So the Monte Carlo's figure is only an estimate: the temperature at which the order spreads across the finite sample that was simulated, or across one of its layers. Whether and where the real crystal orders would depend on its anisotropy and on quantum fluctuations, which are left out."]}, "run_times": {"this_property": ["r²SCAN+rVV10 single point, 4 runs (16 atoms, 24 k-points, spin-polarised): 56 to 74 s each on 4 vCPUs (Intel Xeon), summing to 4.2 min.", "r²SCAN+rVV10 single point, 13 runs (32 atoms, spin-polarised): from 11 s (12 k-points) to 62 s (24 k-points) on 16 vCPUs, summing to 7.2 min.", "UppASD, classical Heisenberg Monte Carlo temperature scan with the model's ground state and spin waves (4 spins and 28 couplings per cell, supercells of some thousands of spins): 38 s on 16 vCPUs (Intel Xeon).", "Together these used 2.4 vCPU-hours."]}}